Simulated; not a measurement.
{"material": "amorphous SiO₂/largely crystalline HfO₂ with an oxide layer of Ho", "family": "dipole layers between amorphous silica and largely crystalline hafnia", "design": {"dopant": "Ho", "codopant": null, "share": 50}, "added_cations_1e14_per_cm2": {"Ho": 7.26}, "method": "Learned potentials made this structure. NEP89 quenched the two films, and PET-MAD relaxed them, and then, with every mass set to 25 u, melted the middle of the stack at 5000 K, held it at 3200 K for 4.5 ps, cooled it to 1400 K in 9 ps and then to 100 K, and relaxed it. r²SCAN in our DFT code at 500 eV (PAW, Γ point, dipole correction) then relaxed it for up to 12 steps, towards 0.12 eV/Å. Atoms tagged 0 stayed where the potentials put them, and those tagged 2 moved as one body. The undoped stacks' and crystalline oxides' values were calculated beforehand in our DFT code, with the same PAW files. A threshold shift is the vacuum step of a blank, which is the same stack with a layer of HfO₂, less this stack's. The learned potential is poor for open 4f shells, so it melted Y in place of Ho, and only the DFT relaxation tells the two apart. There Ho is trivalent, with its 4f electrons held in the core, so their levels are left out of the gap.", "check_against_measurements": "This method missed its check: for six elements, differences between mean shifts were 0.32 V off, where 0.25 was allowed and predicting no change gives 0.44. That supports a large change's direction, and not its size. The other quantities are unchecked. No measured shift was compared for Ho.", "limits": "There is no silicon channel, gate metal or fixed charge, and the layer was put at the interface by hand. The potentials have no explicit long-range electrostatics. PET-MAD's energies favour large dipoles more than r²SCAN's do, so it probably exaggerates differences between layers. The slab's free faces can set its gap. The melt's height is fixed by an assumed volume for each oxide, which the added thickness mostly repeats.", "note": "This is one small glass. Its step scatters from glass to glass by 0.6 to 1.2 V, depending on the layer, so only the mean of many is a prediction. A state's shares are as our DFT code divides it among the atoms, and another division would give other shares.", "caution": "Some of these results are doubtful; see the notes after them.", "zero_of_the_shifts": "The blank only adds HfO₂ to HfO₂, which should shift nothing, yet its vacuum step lies 0.26 ± 0.05 V from that of the stack with no layer, for an unknown cause. So the zero of these shifts is unsure by about that much, and those from the blank were mostly more negative than the measured ones.", "threshold_shift_of_all_cells_V": {"mean": -0.288, "standard_error": 0.065, "cells": 128, "mean_from_the_stack_with_no_layer": -0.023}, "r2SCAN": {"vacuum_step_hafnia_less_silica_eV": -0.608, "slab_gap_eV": 4.296, "highest_filled_state_shares": {"O": 0.95, "Si": 0.0, "Hf": 0.04, "Ho": 0.0}, "lowest_empty_state_shares": {"O": 0.65, "Si": 0.22, "Hf": 0.03, "Ho": 0.1}, "threshold_shift_V": -1.014, "largest_force_left_eV_per_angstrom": 0.213, "dopants": {"Ho": {"effective_coordination_number": 4.82, "oxygen_bond_angstrom": 2.222, "share_of_its_oxygens_on_Si": 0.5, "share_of_its_oxygens_on_Hf": 0.57}}, "Si_O_Si_bridges": 40, "oxygens_on_one_Si": 16, "O_O_bonds": 0}, "structure_from_the_learned_potentials": {"cell_angstrom": [10.5, 10.5, 29.0], "elements": "O Si O Si O O O Si Si Si Si O O O O O O O Si O O O O O O O O Si Si O O O Si Si Si Si O O O O O Si O Si Si O O Si O O O Si Si Si O O Si O O O O O O O O O O Si Si O O Si O O O O Hf O Hf O Hf O O O O O O O Hf O O O O Hf O Hf Hf Hf Hf Hf O O O O O O O O Hf Hf O O O O O O O O Hf Hf O O Hf O Hf O O Hf O Hf O Hf O O Hf O Hf O Hf Hf O Hf O O O Ho O Ho Ho O O Ho O O O O O Ho O Ho Ho O O Ho", "tags": "11100011011101111000110011011101001011001111000111100000000100000100000112211211111112122112122122112222121111211122211212222222211211212212112211111111111111111111", "positions_angstrom": [[10.373, 4.977, 13.094], [6.442, 0.483, 12.853], [5.971, 2.515, 9.573], [8.991, 2.382, 6.313], [5.299, 9.043, 7.212], [9.316, 6.219, 5.227], [3.325, 1.833, 10.4], [8.44, 6.81, 14.83], [4.609, 7.704, 7.795], [3.636, 4.861, 11.49], [4.883, 2.192, 10.772], [1.822, 10.134, 10.235], [9.418, 9.768, 7.574], [7.879, 7.861, 15.995], [6.972, 5.715, 9.762], [4.563, 3.549, 11.66], [4.532, 5.085, 9.23], [3.86, 3.095, 8.1], [1.38, 1.75, 6.672], [6.755, 5.609, 5.22], [6.247, 9.435, 13.136], [4.92, 7.628, 9.39], [10.026, 8.776, 5.226], [5.055, 3.831, 5.961], [7.609, 3.308, 12.245], [8.395, 1.705, 10.168], [8.08, 2.36, 7.667], [5.464, 6.182, 9.919], [10.405, 3.426, 13.549], [4.83, 6.095, 11.464], [10.437, 7.407, 7.425], [9.908, 7.442, 14.403], [5.292, 5.45, 5.893], [2.692, 6.386, 6.244], [2.606, 0.773, 9.398], [8.342, 5.941, 8.853], [10.096, 2.486, 12.21], [9.601, 5.472, 9.695], [0.071, 2.704, 6.585], [8.96, 0.892, 5.608], [2.438, 4.591, 10.163], [1.974, 2.748, 15.633], [2.609, 5.341, 12.591], [0.804, 9.106, 11.066], [9.948, 10.167, 6.076], [8.339, 5.241, 7.412], [8.464, 3.611, 5.394], [7.293, 1.721, 8.964], [1.342, 7.619, 11.57], [2.925, 2.983, 19.555], [3.504, 8.098, 14.18], [4.161, 2.634, 6.578], [5.199, 0.071, 7.727], [8.218, 5.172, 5.793], [0.951, 0.298, 6.074], [2.693, 2.35, 5.906], [10.4, 7.28, 5.794], [2.547, 5.174, 7.337], [3.906, 0.121, 8.705], [10.253, 8.69, 9.858], [8.208, 7.57, 8.694], [5.4, 6.366, 7.26], [3.919, 6.022, 5.21], [6.625, 0.3, 8.435], [1.715, 1.569, 8.235], [0.241, 9.794, 12.392], [4.995, 1.237, 6.601], [9.597, 8.398, 8.424], [3.162, 4.442, 8.665], [3.12, 7.67, 7.138], [1.366, 6.71, 5.392], [8.541, 2.096, 11.763], [5.154, 9.808, 16.055], [1.792, 9.684, 23.786], [1.793, 6.186, 23.79], [2.322, 6.686, 16.038], [4.263, 4.548, 19.674], [1.79, 2.684, 23.786], [3.977, 7.934, 16.151], [0.134, 2.627, 20.125], [4.036, 1.096, 19.609], [3.086, 6.1, 19.236], [8.055, 2.639, 20.0], [5.418, 6.234, 20.206], [5.068, 1.41, 17.909], [4.197, 4.436, 21.777], [0.079, 9.684, 20.097], [9.446, 4.442, 21.775], [2.942, 7.935, 23.362], [0.055, 7.937, 18.047], [8.095, 9.356, 19.296], [9.45, 7.934, 21.777], [5.534, 7.805, 17.908], [2.939, 0.934, 23.359], [6.718, 0.937, 21.973], [5.06, 1.283, 15.814], [0.356, 9.684, 22.257], [5.607, 6.186, 22.261], [9.393, 7.804, 19.676], [4.326, 7.847, 19.511], [9.443, 0.941, 21.774], [1.472, 4.436, 21.972], [9.483, 9.688, 23.725], [9.481, 2.689, 23.726], [2.357, 0.688, 18.574], [9.485, 6.186, 23.732], [0.65, 2.067, 16.332], [6.67, 2.648, 16.164], [9.039, 1.95, 16.538], [1.299, 2.556, 18.41], [6.722, 4.437, 21.971], [5.543, 0.968, 11.569], [10.238, 0.936, 18.126], [8.39, 3.648, 17.759], [4.193, 0.936, 21.776], [7.044, 6.186, 23.789], [4.234, 9.687, 23.734], [7.74, 1.019, 18.022], [6.671, 2.723, 18.428], [8.188, 0.936, 23.358], [5.385, 2.666, 20.146], [4.234, 6.184, 23.73], [8.193, 7.935, 23.361], [1.477, 7.935, 21.97], [2.939, 4.434, 23.36], [7.04, 2.688, 23.787], [6.724, 7.934, 21.972], [5.603, 2.687, 22.26], [7.043, 9.685, 23.787], [9.025, 0.73, 19.713], [2.886, 8.498, 18.056], [5.605, 9.685, 22.261], [0.284, 4.326, 18.23], [4.911, 9.755, 20.024], [0.354, 2.686, 22.257], [5.331, 6.639, 15.516], [8.191, 4.436, 23.36], [1.468, 0.935, 21.97], [1.136, 9.663, 17.85], [0.356, 6.187, 22.261], [8.535, 0.236, 15.704], [9.309, 4.356, 19.584], [4.199, 7.942, 21.779], [4.23, 2.686, 23.729], [0.969, 9.645, 15.933], [1.392, 6.146, 17.928], [8.059, 0.741, 12.582], [5.505, 7.496, 13.391], [0.569, 5.615, 11.151], [9.246, 2.965, 14.65], [8.282, 5.39, 15.627], [7.252, 3.869, 14.269], [2.399, 3.701, 16.875], [0.113, 6.147, 20.161], [3.226, 1.764, 15.343], [5.97, 1.51, 14.023], [1.393, 3.223, 14.184], [7.119, 9.502, 17.211], [7.452, 6.516, 13.558], [9.933, 9.683, 14.395], [6.876, 6.018, 17.286], [5.561, 4.446, 18.144], [8.269, 6.178, 19.053], [1.676, 6.884, 13.987]]}, "structure_after_r2SCAN": {"cell_angstrom": [10.5, 10.5, 29.0], "elements": "O Si O Si O O O Si Si Si Si O O O O O O O Si O O O O O O O O Si Si O O O Si Si Si Si O O O O O Si O Si Si O O Si O O O Si Si Si O O Si O O O O O O O O O O Si Si O O Si O O O O Hf O Hf O Hf O O O O O O O Hf O O O O Hf O Hf Hf Hf Hf Hf O O O O O O O O Hf Hf O O O O O O O O Hf Hf O O Hf O Hf O O Hf O Hf O Hf O O Hf O Hf O Hf Hf O Hf O O O Ho O Ho Ho O O Ho O O O O O Ho O Ho Ho O O Ho", "tags": "11100011011101111000110011011101001011001111000111100000000100000100000112211211111112122112122122112222121111211122211212222222211211212212112211111111111111111111", "positions_angstrom": [[10.114, 4.827, 12.747], [6.42, 0.21, 12.585], [5.992, 2.568, 9.528], [8.991, 2.382, 6.313], [5.299, 9.043, 7.212], [9.316, 6.219, 5.227], [3.342, 1.847, 10.385], [8.346, 6.72, 14.52], [4.609, 7.704, 7.795], [3.607, 4.81, 11.524], [4.917, 2.18, 10.726], [1.815, 10.162, 10.217], [9.418, 9.768, 7.574], [7.776, 7.994, 15.407], [6.972, 5.703, 9.754], [4.57, 3.508, 11.68], [4.532, 5.09, 9.178], [3.86, 3.095, 8.1], [1.38, 1.75, 6.672], [6.755, 5.609, 5.22], [6.329, 9.135, 12.673], [4.915, 7.614, 9.389], [10.026, 8.776, 5.226], [5.055, 3.831, 5.961], [7.524, 3.078, 12.153], [8.405, 1.581, 10.096], [8.08, 2.36, 7.667], [5.46, 6.159, 9.895], [10.279, 3.352, 13.34], [4.808, 6.026, 11.424], [10.437, 7.407, 7.425], [9.8, 7.281, 14.021], [5.292, 5.45, 5.893], [2.692, 6.386, 6.244], [2.616, 0.791, 9.392], [8.342, 5.941, 8.853], [10.05, 2.243, 12.135], [9.627, 5.491, 9.643], [0.071, 2.704, 6.585], [8.96, 0.892, 5.608], [2.456, 4.52, 10.163], [1.852, 2.794, 15.384], [2.573, 5.389, 12.568], [0.898, 9.018, 10.967], [9.948, 10.167, 6.076], [8.339, 5.241, 7.412], [8.464, 3.611, 5.394], [7.285, 1.714, 8.939], [1.526, 7.517, 11.217], [2.714, 2.848, 19.246], [3.548, 8.218, 13.947], [4.161, 2.634, 6.578], [5.199, 0.071, 7.727], [8.218, 5.172, 5.793], [0.951, 0.298, 6.074], [2.693, 2.35, 5.906], [10.4, 7.28, 5.794], [2.547, 5.174, 7.337], [3.906, 0.121, 8.705], [10.217, 8.733, 9.86], [8.208, 7.57, 8.694], [5.4, 6.366, 7.26], [3.919, 6.022, 5.21], [6.625, 0.3, 8.435], [1.715, 1.569, 8.235], [0.449, 9.429, 12.455], [4.995, 1.237, 6.601], [9.597, 8.398, 8.424], [3.162, 4.442, 8.665], [3.12, 7.67, 7.138], [1.366, 6.71, 5.392], [8.505, 1.908, 11.69], [5.011, 9.731, 15.83], [1.539, 9.551, 23.433], [1.54, 6.053, 23.437], [2.201, 6.734, 15.652], [4.017, 4.438, 19.322], [1.538, 2.55, 23.433], [3.903, 7.895, 15.911], [-0.109, 2.465, 19.778], [3.834, 0.961, 19.269], [2.872, 5.992, 18.81], [7.828, 2.529, 19.665], [5.178, 6.101, 19.853], [4.883, 1.291, 17.593], [3.944, 4.303, 21.424], [-0.122, 9.549, 19.722], [9.194, 4.308, 21.422], [2.69, 7.802, 23.009], [-0.066, 7.746, 17.706], [7.94, 9.225, 18.874], [9.198, 7.801, 21.424], [5.401, 7.711, 17.612], [2.687, 0.801, 23.006], [6.465, 0.804, 21.62], [4.903, 1.229, 15.504], [0.104, 9.551, 21.904], [5.355, 6.052, 21.908], [9.23, 7.665, 19.312], [4.125, 7.736, 19.182], [9.191, 0.807, 21.421], [1.219, 4.303, 21.619], [9.231, 9.555, 23.372], [9.229, 2.555, 23.373], [2.144, 0.556, 18.27], [9.232, 6.053, 23.379], [0.563, 2.019, 16.056], [6.387, 2.672, 15.776], [8.925, 1.896, 16.265], [1.1, 2.432, 18.137], [6.469, 4.304, 21.618], [5.599, 0.849, 11.318], [10.052, 0.816, 17.777], [8.161, 3.55, 17.421], [3.941, 0.802, 21.423], [6.792, 6.052, 23.436], [3.982, 9.554, 23.381], [7.535, 0.939, 17.683], [6.448, 2.618, 18.109], [7.936, 0.803, 23.005], [5.161, 2.552, 19.8], [3.982, 6.05, 23.377], [7.941, 7.802, 23.007], [1.224, 7.802, 21.617], [2.687, 4.3, 23.007], [6.788, 2.555, 23.434], [6.472, 7.801, 21.619], [5.351, 2.554, 21.907], [6.79, 9.551, 23.434], [8.815, 0.622, 19.358], [2.742, 8.442, 17.723], [5.352, 9.552, 21.908], [0.065, 4.189, 17.912], [4.724, 9.631, 19.697], [0.102, 2.553, 21.904], [5.233, 6.531, 15.274], [7.939, 4.303, 23.007], [1.216, 0.802, 21.617], [0.933, 9.517, 17.524], [0.104, 6.054, 21.908], [8.328, 0.244, 15.415], [9.084, 4.265, 19.24], [3.946, 7.808, 21.426], [3.978, 2.552, 23.376], [0.653, 9.494, 15.604], [1.249, 5.938, 17.429], [8.061, 0.505, 12.452], [5.442, 7.353, 13.221], [0.617, 5.538, 11.053], [9.13, 2.991, 14.475], [8.195, 5.427, 15.491], [7.183, 3.944, 14.057], [2.215, 3.786, 16.613], [-0.124, 5.997, 19.825], [3.108, 1.831, 15.076], [5.811, 1.069, 13.78], [1.274, 3.282, 13.955], [6.971, 9.445, 16.847], [7.337, 6.224, 13.315], [9.548, 9.501, 14.15], [6.636, 5.892, 17.029], [5.349, 4.344, 17.822], [8.048, 6.073, 18.724], [1.632, 7.322, 13.661]]}, "notes_on_the_results": {"known_limit": "Where our DFT code holds a lanthanide's 4f shell in the core, it uses pslibrary's PAW files with an added f projector. That projector was set by agreement with VASP, so a repeat in VASP isn't wholly independent. "}, "run_times": ["melt and quench of 2 cells with the learned potential PET-MAD, 64 runs (164 atoms): 2,412 to 5,199 s each on 4 vCPUs (AMD EPYC, Intel Xeon).", "r²SCAN relaxation in our DFT code, 128 runs (164 atoms): 117 to 1,041 s each on 16 vCPUs (AMD EPYC, Intel Xeon).", "HSE06 single point in our DFT code, 4 runs (164 atoms): 493 to 879 s each on 16 vCPUs (AMD EPYC, Intel Xeon)."]}